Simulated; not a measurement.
{"material": "amorphous SiO₂/largely crystalline HfO₂ with an oxide layer of 50% Ba and 50% Ga", "family": "dipole layers between amorphous silica and largely crystalline hafnia", "design": {"dopant": "Ga", "codopant": "Ba", "share": 50}, "added_cations_1e14_per_cm2": {"Ba": 3.63, "Ga": 3.63}, "method": "Learned potentials made this structure. NEP89 quenched the two films, and PET-MAD relaxed them, and then, with every mass set to 25 u, melted the middle of the stack at 5000 K, held it at 3200 K for 4.5 ps, cooled it to 1400 K in 9 ps and then to 100 K, and relaxed it. r²SCAN at 500 eV (PAW, Γ point, dipole correction) then relaxed it for up to 12 steps, towards 0.12 eV/Å. Atoms tagged 0 stayed where the potentials put them, and those tagged 2 moved as one body. The undoped stacks' and crystalline oxides' values were calculated beforehand in the DFT code, with the same PAW files. A threshold shift is the vacuum step of a blank, which is the same stack with a layer of HfO₂, less this stack's.", "check_against_measurements": "This method missed its check: for six elements, differences between mean shifts were 0.32 V off, where 0.25 was allowed and predicting no change gives 0.44. That supports a large change's direction, and not its size. The other quantities are unchecked. No measured shift was compared for Ba. No measured shift was compared for Ga.", "limits": "There is no silicon channel, gate metal or fixed charge, and the layer was put at the interface by hand. The potentials have no explicit long-range electrostatics. PET-MAD's energies favour large dipoles more than r²SCAN's do, so it probably exaggerates differences between layers. The slab's free faces can set its gap. The melt's height is fixed by an assumed volume for each oxide, which the added thickness mostly repeats.", "note": "This is one small glass. Its step scatters from glass to glass by 0.6 to 1.2 V, depending on the layer, so only the mean of many is a prediction. A state's shares are as the DFT code divides it among the atoms, and another division would give other shares.", "zero_of_the_shifts": "The blank only adds HfO₂ to HfO₂, which should shift nothing, yet its vacuum step lies 0.26 ± 0.05 V from that of the stack with no layer, for an unknown cause. So the zero of these shifts is unsure by about that much, and those from the blank were mostly more negative than the measured ones.", "threshold_shift_of_all_cells_V": {"mean": -0.695, "standard_error": 0.082, "cells": 128, "mean_from_the_stack_with_no_layer": -0.43}, "r2SCAN": {"vacuum_step_hafnia_less_silica_eV": 0.765, "slab_gap_eV": 3.495, "highest_filled_state_shares": {"Si": 0.0, "O": 0.95, "Hf": 0.04, "Ba": 0.0, "Ga": 0.0}, "lowest_empty_state_shares": {"Si": 0.29, "O": 0.69, "Hf": 0.0, "Ba": 0.02, "Ga": 0.0}, "threshold_shift_V": -2.597, "largest_force_left_eV_per_angstrom": 0.045, "dopants": {"Ba": {"effective_coordination_number": 4.93, "oxygen_bond_angstrom": 2.678, "share_of_its_oxygens_on_Si": 0.63, "share_of_its_oxygens_on_Hf": 0.37}, "Ga": {"effective_coordination_number": 3.88, "oxygen_bond_angstrom": 1.843, "share_of_its_oxygens_on_Si": 0.4, "share_of_its_oxygens_on_Hf": 0.47}}, "Si_O_Si_bridges": 41, "oxygens_on_one_Si": 14, "O_O_bonds": 0}, "structure_from_the_learned_potentials": {"cell_angstrom": [10.5, 10.5, 29.0], "elements": "Si O O O O Si O Si O O O O O O O O Si O O O O Si Si O Si Si Si Si O O O O O O O O O Si O O O Si Si O O O Si O Si Si Si Si O O Si O O O O O O O Si Si O O Si Si O Si O O Hf O O O Hf O O Hf O Hf Hf Hf O O O Hf Hf Hf O O O O O O O O O O O Hf O Hf Hf O O O Hf Hf O Hf O Hf O O O O O Hf Hf O O O O O Hf O O O O Hf Hf O Hf O O O O O O O Hf Hf Ba Ga O O O Ba O O Ba O O Ga Ga O Ba Ga O O", "tags": "111110011001101000000000011101110111111111001001100110110110101100000001212111111121211212121212122122221121111111212222212221112212211122221222111111111111111111", "positions_angstrom": [[2.694, 9.591, 10.772], [10.229, 2.971, 14.231], [3.929, 2.068, 12.411], [2.823, 8.014, 10.442], [4.05, 10.459, 10.269], [8.188, 0.898, 6.686], [1.486, 5.811, 5.037], [6.605, 4.978, 13.456], [1.985, 6.148, 12.089], [5.612, 6.841, 7.033], [10.018, 4.666, 8.296], [9.246, 2.483, 11.756], [3.686, 8.011, 18.314], [2.063, 1.444, 7.657], [8.776, 8.968, 10.235], [3.98, 1.221, 5.708], [5.26, 0.381, 6.279], [0.76, 6.857, 7.352], [5.217, 0.581, 7.879], [10.128, 4.132, 5.79], [8.543, 2.496, 7.012], [6.962, 6.324, 7.832], [1.515, 7.2, 5.946], [6.756, 0.891, 5.874], [4.861, 9.972, 8.988], [2.667, 6.439, 10.659], [10.414, 1.476, 11.194], [9.345, 9.06, 11.77], [9.312, 0.175, 5.712], [5.496, 3.434, 10.174], [10.192, 4.94, 12.286], [4.059, 5.636, 10.441], [3.102, 7.544, 6.16], [10.25, 7.71, 12.071], [5.575, 3.999, 14.255], [2.52, 9.854, 12.303], [6.293, 9.507, 9.625], [4.39, 0.508, 16.882], [1.679, 10.253, 9.704], [10.478, 1.576, 9.485], [6.469, 5.698, 9.24], [6.701, 7.275, 15.526], [1.259, 4.335, 5.75], [4.125, 8.691, 8.294], [1.65, 5.704, 9.588], [7.865, 5.227, 6.966], [2.407, 1.551, 6.027], [0.629, 6.374, 14.29], [3.815, 7.947, 16.655], [0.943, 5.465, 8.173], [9.067, 4.085, 7.045], [7.767, 9.14, 9.012], [7.303, 8.778, 15.48], [0.387, 9.993, 7.576], [0.441, 6.342, 12.726], [1.598, 2.837, 16.522], [1.448, 0.438, 5.331], [10.194, 10.456, 11.683], [7.974, 4.103, 13.371], [7.754, 7.709, 8.265], [1.312, 1.997, 11.753], [8.077, 10.421, 8.031], [9.467, 3.635, 12.971], [5.615, 4.992, 10.441], [0.643, 8.482, 5.393], [5.111, 9.277, 5.954], [0.287, 9.986, 5.953], [4.492, 8.036, 6.838], [2.027, 2.975, 5.293], [0.948, 0.635, 8.577], [1.867, 4.512, 7.253], [5.104, 7.355, 15.916], [8.444, 9.766, 22.425], [3.461, 6.28, 20.261], [4.563, 9.759, 23.911], [8.404, 1.013, 18.394], [9.973, 1.07, 19.706], [6.192, 4.614, 18.278], [0.704, 9.882, 20.146], [2.184, 6.322, 18.636], [8.754, 4.583, 18.335], [4.964, 7.97, 19.923], [0.609, 1.005, 23.522], [0.326, 1.55, 15.594], [7.328, 1.017, 22.141], [0.755, 6.348, 20.137], [9.511, 0.042, 15.309], [5.86, 1.012, 23.535], [10.102, 8.054, 19.875], [3.201, 6.25, 22.43], [3.402, 9.786, 20.242], [1.754, 9.752, 23.949], [8.809, 8.155, 18.333], [4.563, 6.254, 23.912], [6.301, 8.003, 18.382], [1.755, 6.25, 23.949], [1.054, 8.102, 18.295], [7.008, 6.266, 23.963], [1.758, 2.751, 23.948], [3.646, 9.582, 16.384], [4.613, 4.51, 21.947], [0.611, 8.003, 23.526], [4.609, 1.007, 21.95], [0.61, 4.502, 23.525], [7.419, 6.25, 18.58], [0.591, 0.555, 17.839], [4.566, 2.762, 23.904], [8.726, 6.314, 20.256], [7.51, 2.973, 18.322], [1.991, 9.873, 18.649], [4.562, 1.629, 15.776], [4.709, 1.0, 19.842], [3.377, 4.504, 18.314], [10.12, 4.567, 19.793], [9.856, 1.017, 21.938], [3.551, 2.706, 20.322], [9.86, 8.011, 21.942], [4.613, 8.002, 21.953], [9.813, 9.766, 23.896], [5.86, 4.512, 23.537], [8.446, 6.266, 22.43], [7.609, 6.44, 16.548], [7.331, 8.014, 22.145], [7.009, 2.763, 23.957], [7.006, 9.764, 23.954], [8.693, 9.767, 20.303], [4.808, 4.412, 19.775], [6.004, 9.816, 20.173], [2.082, 1.002, 22.134], [9.814, 6.26, 23.904], [8.795, 2.805, 20.259], [8.444, 2.767, 22.426], [3.199, 9.753, 22.432], [5.717, 0.278, 17.811], [7.394, 9.709, 18.682], [3.372, 0.97, 18.139], [9.858, 4.514, 21.941], [2.086, 8.001, 22.14], [7.331, 4.519, 22.146], [2.082, 4.502, 22.135], [0.752, 2.733, 19.567], [9.816, 2.762, 23.898], [5.862, 8.01, 23.539], [3.199, 2.754, 22.427], [10.082, 7.933, 15.982], [6.132, 2.403, 15.133], [2.605, 6.896, 16.445], [5.965, 6.215, 20.131], [0.873, 4.901, 18.143], [3.042, 2.969, 10.164], [5.985, 2.545, 19.645], [6.753, 6.45, 14.115], [2.679, 4.627, 14.999], [1.735, 0.887, 14.544], [6.188, 5.326, 11.91], [2.54, 1.088, 12.961], [7.94, 10.186, 14.452], [7.326, 2.706, 16.437], [6.251, 1.416, 11.694], [1.944, 3.251, 18.232], [6.848, 1.084, 14.064], [8.174, 9.301, 12.822]]}, "structure_after_r2SCAN": {"cell_angstrom": [10.5, 10.5, 29.0], "elements": "Si O O O O Si O Si O O O O O O O O Si O O O O Si Si O Si Si Si Si O O O O O O O O O Si O O O Si Si O O O Si O Si Si Si Si O O Si O O O O O O O Si Si O O Si Si O Si O O Hf O O O Hf O O Hf O Hf Hf Hf O O O Hf Hf Hf O O O O O O O O O O O Hf O Hf Hf O O O Hf Hf O Hf O Hf O O O O O Hf Hf O O O O O Hf O O O O Hf Hf O Hf O O O O O O O Hf Hf Ba Ga O O O Ba O O Ba O O Ga Ga O Ba Ga O O", "tags": "111110011001101000000000011101110111111111001001100110110110101100000001212111111121211212121212122122221121111111212222212221112212211122221222111111111111111111", "positions_angstrom": [[2.684, 9.647, 10.799], [10.128, 3.178, 14.116], [3.964, 2.05, 12.308], [2.821, 8.073, 10.447], [4.048, 10.475, 10.258], [8.188, 0.898, 6.686], [1.486, 5.811, 5.037], [6.614, 5.358, 13.341], [1.962, 6.274, 12.091], [5.612, 6.841, 7.033], [10.018, 4.666, 8.296], [9.245, 2.694, 11.64], [3.618, 8.71, 18.106], [2.063, 1.444, 7.657], [8.792, 9.028, 10.22], [3.98, 1.221, 5.708], [5.26, 0.381, 6.279], [0.76, 6.857, 7.352], [5.217, 0.581, 7.879], [10.128, 4.132, 5.79], [8.543, 2.496, 7.012], [6.962, 6.324, 7.832], [1.515, 7.2, 5.946], [6.756, 0.891, 5.874], [4.861, 9.972, 8.988], [2.644, 6.499, 10.655], [10.416, 1.65, 11.154], [9.335, 9.244, 11.755], [9.312, 0.175, 5.712], [5.537, 3.534, 10.315], [10.148, 5.154, 12.178], [4.023, 5.683, 10.412], [3.102, 7.544, 6.16], [10.235, 7.91, 12.106], [5.513, 4.435, 14.084], [2.476, 9.953, 12.318], [6.288, 9.492, 9.611], [4.437, 1.054, 16.646], [1.674, 10.266, 9.701], [10.509, 1.648, 9.438], [6.438, 5.684, 9.189], [6.63, 7.722, 15.373], [1.259, 4.335, 5.75], [4.125, 8.691, 8.294], [1.635, 5.75, 9.582], [7.865, 5.227, 6.966], [2.407, 1.551, 6.027], [0.586, 6.522, 14.27], [3.809, 8.532, 16.452], [0.943, 5.465, 8.173], [9.067, 4.085, 7.045], [7.769, 9.141, 9.013], [7.09, 9.256, 15.274], [0.387, 9.993, 7.576], [0.411, 6.504, 12.712], [1.548, 3.434, 16.298], [1.448, 0.438, 5.331], [10.186, 10.627, 11.612], [7.929, 4.404, 13.242], [7.754, 7.709, 8.265], [1.321, 2.13, 11.726], [8.077, 10.421, 8.031], [9.408, 3.859, 12.866], [5.602, 5.108, 10.455], [0.643, 8.482, 5.393], [5.111, 9.277, 5.954], [0.287, 9.986, 5.953], [4.492, 8.036, 6.838], [2.027, 2.975, 5.293], [0.948, 0.635, 8.577], [1.867, 4.512, 7.253], [5.029, 7.683, 15.797], [8.387, 10.47, 22.253], [3.399, 6.975, 20.066], [4.506, 10.463, 23.739], [8.378, 1.705, 18.229], [9.908, 1.772, 19.559], [6.096, 5.288, 18.12], [0.646, 10.585, 19.993], [2.105, 7.019, 18.474], [8.664, 5.254, 18.194], [4.901, 8.668, 19.746], [0.552, 1.708, 23.35], [0.346, 1.922, 15.568], [7.272, 1.721, 21.97], [0.696, 7.03, 19.968], [9.502, 0.396, 15.274], [5.803, 1.716, 23.364], [10.026, 8.748, 19.708], [3.144, 6.954, 22.259], [3.342, 10.45, 20.091], [1.697, 10.456, 23.778], [8.75, 8.816, 18.154], [4.506, 6.958, 23.741], [6.233, 8.678, 18.205], [1.698, 6.953, 23.778], [0.984, 8.786, 18.143], [6.951, 6.97, 23.792], [1.701, 3.455, 23.777], [3.883, 10.113, 16.027], [4.556, 5.214, 21.776], [0.554, 8.707, 23.355], [4.552, 1.711, 21.778], [0.553, 5.206, 23.354], [7.336, 6.921, 18.451], [0.565, 1.229, 17.671], [4.509, 3.466, 23.733], [8.665, 7.013, 20.091], [7.434, 3.643, 18.148], [1.938, 10.516, 18.522], [4.512, 2.214, 15.558], [4.649, 1.682, 19.675], [3.266, 5.192, 18.108], [10.032, 5.268, 19.632], [9.799, 1.72, 21.766], [3.484, 3.385, 20.129], [9.803, 8.715, 21.771], [4.556, 8.706, 21.781], [9.756, 10.47, 23.724], [5.803, 5.216, 23.366], [8.389, 6.97, 22.259], [7.595, 7.0, 16.42], [7.274, 8.718, 21.973], [6.952, 3.467, 23.786], [6.949, 10.467, 23.783], [8.636, 10.455, 20.122], [4.712, 5.096, 19.595], [5.94, 10.523, 19.954], [2.025, 1.706, 21.962], [9.757, 6.964, 23.732], [8.732, 3.496, 20.098], [8.387, 3.47, 22.255], [3.142, 10.457, 22.26], [5.805, 0.943, 17.518], [7.359, 10.386, 18.48], [3.406, 1.438, 17.903], [9.801, 5.218, 21.77], [2.03, 8.705, 21.969], [7.274, 5.223, 21.975], [2.026, 5.206, 21.964], [0.666, 3.452, 19.358], [9.76, 3.466, 23.726], [5.805, 8.713, 23.368], [3.142, 3.458, 22.256], [10.074, 8.248, 15.856], [6.137, 2.875, 14.973], [2.511, 7.584, 16.26], [5.891, 6.907, 19.974], [0.753, 5.642, 17.913], [3.104, 2.979, 10.148], [5.911, 3.213, 19.459], [6.765, 6.832, 13.997], [2.907, 5.215, 15.007], [1.752, 1.122, 14.581], [6.212, 5.719, 11.801], [2.54, 1.21, 12.98], [7.96, 10.593, 14.38], [7.26, 3.378, 16.266], [6.287, 1.429, 11.639], [1.771, 4.003, 17.976], [6.917, 1.528, 13.979], [8.154, 9.613, 12.759]]}, "run_times": ["melt and quench of 2 cells with the learned potential PET-MAD, 64 runs (162 atoms): 2,363 to 5,085 s each on 4 vCPUs (AMD EPYC, Intel Xeon).", "r²SCAN relaxation, 128 runs (162 atoms): 105 to 721 s each on 16 vCPUs (AMD EPYC, Intel Xeon).", "HSE06 single point, 4 runs (162 atoms): 420 to 1,134 s each on 16 vCPUs (AMD EPYC, Intel Xeon)."]}